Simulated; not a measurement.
{"formula": "MgV2Pd8", "space_group": "C2/m", "property": "Bader charges", "method": {"name": "r²SCAN, with Bader's analysis of the density", "program": "our DFT code", "known_error": "In our tests on over 100 crystals, our DFT code's and VASP's mean charges of an element differed by 0.01 e in the median, and by about 0.3 e at most, in perchlorates, where our DFT code's match a calculation with all the electrons."}, "notes": ["Sites are numbered by element in the order of the structure's list, and are given only where an element's atoms differ by 0.05 e or more.", "A Bader charge is not an oxidation state: in a salt it's usually smaller, and in an alloy it also counts how the atoms share the space.", "Our own script averages the atoms' charges, and gives any maximum of the density on a bond between two like atoms of a non-metal or metalloid to those atoms.", "Electrons between the atoms, as in an electride, count as an atom's unless the density has a maximum there.", "The remaining notes are on the crystal's structure and ground state.", "A non-collinear magnetic order, of which none was calculated, may be lower.", "r²SCAN can give a metal moments that are too large, or that the real one lacks, and can choose the wrong order."], "values": {"mean_charges_e": {"Mg": 1.61, "V": 1.21, "Pd": -0.5}, "charges_of_unlike_sites_e": {"Pd1": -0.51, "Pd2": -0.48, "Pd3": -0.58, "Pd4": -0.44}, "mean_basin_volumes_Å3": {"Mg": 5.4, "V": 10.2, "Pd": 17.2}}, "structure": {"cell": {"a": 13.942, "b": 3.939, "c": 6.181, "beta": 105.68}, "sites": [["Mg", "2a", 0, 0, 0], ["V", "4i", 0.2744, 0, 0.3512], ["Pd", "4i", 0.0991, 0, 0.4626], ["Pd", "4i", 0.1815, 0, 0.9182], ["Pd", "4i", 0.356, 0, 0.801], ["Pd", "4i", 0.4542, 0, 0.2744]], "relaxed_in": "r²SCAN", "starting_structure": "a calculated one from the Alexandria database"}, "ground_state": {"method": "r²SCAN", "program": "our DFT code", "energy_above_hull_meV_per_atom": 40, "magnetic_order": "antiferromagnetic"}, "run_times": {"this_property": ["Our DFT code, r²SCAN single point with Bader charges (22 atoms, 320 k-points, spin-polarised): 8.8 min on 16 vCPUs (Intel Xeon)."]}}